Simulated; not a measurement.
{"formula": "Cu2AlGeS4", "space_group": "I-42m", "property": "plasma frequency and Fermi velocity", "method": {"name": "r²SCAN", "program": "The DFT code and BoltzTraP2 26.3.1", "known_error": "In our tests on 28 metals, its plasma frequencies missed the measured ones by 13% in the median and were mostly too high, most of all in the magnets Fe and FeSn, at 1.7 and 2.6 times the measured."}, "notes": ["BoltzTraP2 interpolated the bands from 301 irreducible k-points. The sums over the Fermi surface are at 300 K, without spin–orbit coupling. The plasma frequency is Drude's, unscreened. All electrons are taken to have one mean free path λ, which isn't calculated. Correlations that make electrons heavier are left out."], "structure": {"cell": {"a": 5.405, "c": 10.571}, "sites": [["Cu", "4d", 0, 0.5, 0.25], ["Al", "2a", 0, 0, 0], ["Ge", "2b", 0, 0, 0.5], ["S", "8i", 0.235, 0.235, 0.1303]], "relaxed_in": "r²SCAN", "starting_structure": "a calculated one from the Alexandria database"}, "values": {"plasma_frequency_eV": 2.35, "rms_fermi_velocity_1e5_m_per_s": 3.57, "resistivity_times_mean_free_path_1e-16_ohm_m2": 33.1, "lowest_plasma_frequency_eV": 0.91, "highest_plasma_frequency_eV": 2.8, "resistivity_times_mean_free_path_along_best_axis_1e-16_ohm_m2": 23.9, "resistivity_times_mean_free_path_along_worst_axis_1e-16_ohm_m2": 143}, "ground_state": {"method": "r²SCAN", "program": "dft", "energy_above_hull_meV_per_atom": 105, "magnetic_order": "none"}, "notes_on_the_results": {"notes": ["The plasma frequency is 2.80 eV in the ab plane and 0.91 along c, with a root mean square of 2.35. On their own k-mesh, these sums have 0.32 states per eV and atom at the Fermi level.", "The resistivity times λ is 23.9 × 10⁻¹⁶ Ω m² in the ab plane and 143 along c, with a harmonic mean of 33.1."]}, "run_times": {"this_property": ["r²SCAN single point with band energies, 2 runs (8 atoms, 288 k-points): 15 s (bands at 50 k-points) and 30 s (bands at 153 k-points) on 4 vCPUs (AMD EPYC).", "r²SCAN single point with band energies, 3 runs (8 atoms, 288 k-points): from 12 s (bands at 301 k-points) to 16 s (bands at 320 k-points) on 16 vCPUs, summing to 40 s.", "BoltzTraP2, band interpolation and Boltzmann transport, 3 runs (8 atoms, 1 band): from 2 s (50 irreducible k-points) to 3 s (301 irreducible k-points) on 4 vCPUs, summing to 7 s.", "Together these used 14 vCPU-minutes."]}}